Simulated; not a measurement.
{"formula": "LaGe3", "space_group": "R-3m", "property": "electron–phonon coupling and superconductivity", "method": {"name": "An attempt at harmonic phonons and their coupling to the electrons by linear response in r²SCAN, without spin–orbit coupling", "program": "dft", "known_error": "In our tests, several metals that have been made had an imaginary phonon in PBEsol, and of the 48 that didn't, three had one in r²SCAN."}, "caution": "The crystal's structure or ground state is in some doubt; see the notes after the results.", "values": {"electron_phonon_coupling_lambda": null, "superconducting_temperature_K": null}, "structure": {"cell": {"a": 6.425, "c": 22.12}, "sites": [["La", "3a", 0, 0, 0], ["La", "6c", 0, 0, 0.2167], ["Ge", "9e", 0.5, 0, 0], ["Ge", "18h", 0.1361, 0.8639, 0.5575]], "relaxed_in": "r²SCAN", "starting_structure": "a calculated one from the Open Quantum Materials Database"}, "ground_state": {"method": "r²SCAN", "program": "dft", "energy_above_hull_meV_per_atom": 101, "magnetic_order": "none"}, "notes_on_the_results": {"notes": ["No value is given. In r²SCAN it has an imaginary harmonic phonon, of 4.4i meV at q = (0, 0, 1) in the reciprocal axes of the cell that is given. The crystal may distort, or be held by its atoms' own motion, or the functional may be wrong. A mode this small can also come from too few k-points. In that phonon, Ge has 93% of the atoms' mean square displacement. That displacement is 89% in the plane of a and b and 11% along c. Of the mean square motion between Ge and its nearest neighbours (Ge and La), 63% is along the bonds and the rest across them.", "The remaining notes are on the crystal's structure and ground state.", "Another structure of this formula, one built by analogy in space group Cmcm, lies 22 meV per atom below the crystal."]}, "run_times": {"this_property": ["r²SCAN single point, 2 runs (12 atoms): 4 s (36 k-points) and 31 s (432 k-points) on 4 vCPUs (Intel Xeon).", "r²SCAN relaxation (12 atoms, 196 k-points, 3 steps): 6 s on 16 vCPUs (AMD EPYC).", "r²SCAN DFPT electron–phonon coupling with its ground state, Boltzmann resistivity and Eliashberg equations, stopped early after an imaginary phonon (12 atoms, 243 k-points, 9-point q-mesh): 7.5 min on 60 vCPUs (Intel Xeon).", "Together these used 7.5 vCPU-hours."]}}